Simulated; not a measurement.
{"formula": "Pd5SnP", "space_group": "P4/mmm", "property": "vacancy", "of": {"defect": "Sn vacancy", "charge": 0}, "method": {"name": "r²SCAN supercell, relaxed in a fixed cell", "program": "dft", "known_error": "In 25 pure metals the vacancy's energy was 0.3 eV from the measured one on average and up to 1.1 eV off; no alloy or metallic compound was checked, and of magnetic compounds only two oxides, whose O vacancies were 0.3 and 0.9 eV too high."}, "notes": ["It is in a supercell of 56 atoms that repeats every 10.5 Å.", "In the compound the chemical potential of Sn is at most its element's, and wherever it is lower, the vacancy costs less by as much.", "The values leave out spin–orbit coupling."], "caution": "Some of these results are doubtful; see the notes after them.", "values": {"formation_energy_with_its_atom_put_in_its_element_eV": 1.89, "the_same_with_no_atom_moved_eV": 2.01, "element_as": "grey Sn (space group Fd-3m)", "change_of_net_moment_muB": 0.0}, "structure": {"cell": {"a": 3.958, "c": 6.969}, "sites": [["Pd", "1a", 0, 0, 0], ["Pd", "4i", 0, 0.5, 0.2989], ["Sn", "1c", 0.5, 0.5, 0], ["P", "1b", 0, 0, 0.5]], "relaxed_in": "r²SCAN", "starting_structure": "a calculated one from the Materials Project"}, "ground_state": {"method": "r²SCAN", "program": "dft", "energy_above_hull_meV_per_atom": 0, "magnetic_order": "none"}, "notes_on_the_results": {"notes": ["The energy with no atom moved is rough, since it adds the gain by relaxing as found on the relaxation's coarser k-points.", "Relaxing moves the nearest atoms: 12 Pd by 0.02 Å inwards.", "The final run's finer k-points lowered the vacancy's energy by 0.13 eV, which is included. A learned potential (PET-OMat) gave DFT its first guess, and found no other low minimum by pushing the atoms around this vacancy."]}, "run_times": {"this_property": ["The learned potential PET-OMat, relaxations of a supercell with a vacancy (55 atoms, 1 defect position): 41 s on 16 vCPUs (AMD EPYC).", "r²SCAN relaxation in a fixed cell, 2 runs (16 k-points): 13 s (56 atoms, 4 steps) and 17 s (55 atoms, 3 steps) on 16 vCPUs (AMD EPYC).", "r²SCAN single point, 3 runs (55 atoms): from 23 s (16 k-points, spin-polarised) to 62 s (192 k-points) on 16 vCPUs (AMD EPYC), summing to 1.9 min.", "r²SCAN single point, 3 runs: from 6 s (7 atoms, 128 k-points) to 45 s (55 atoms, 16 k-points) on 4 vCPUs (AMD EPYC), summing to 72 s.", "Together these used 54 vCPU-minutes.", "Its runs, timed or not, include those on the perfect crystal, but not any shared ones behind its element's energy."]}}